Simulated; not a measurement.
{"series": "A free film of polar orthorhombic (Pca2₁) ZrO2 with (111) faces, 5 layers of cations thick, in a 1×2 cell, at its crystal's own lattice", "what_changes": "what cancels the polarisation's bound charge", "about": "These values are gathered from the members' own records, and the series may have further members that aren't given here. A pair of members is compared in the methods that have both. The methods disagree on it if two put it in opposite orders, each by more than any stated margin, and it's otherwise too close to tell if one is within that margin. Signs are counted likewise. A percentage is null where the mean size is within the margin. Agreement between methods doesn't show that they're right.", "quantities": [{"quantity": "the film's energy over the compound's usual crystal, against free HF and H2O at 0 K, in meV per cation", "methods_and_checks": ["Single points, in VASP unless another code is named, on r²SCAN+rVV10 structures that the learned potential PET-MAD searched, at 0 K with static nuclei. One-shot HSE06 is HSE06's energy and levels on r²SCAN+rVV10's orbitals, without self-consistency. It hasn't been checked against measurements. A search with twice the effort, from another seed, found a lower form, by over 0.02 J/m², in 3 of 34 films with an ending or moved ions that keep their phase. The largest gain was 0.09 J/m², or 8% of their mean surface energy. The records give the forms so found, but a film with no such start may have missed as much."], "members": [{"member": "1 × (F⁻ added on the polarisation's positive face and O replaced by F on its negative one)", "note": "Its faces have over 11 μC/cm² of uncancelled charge.", "r²SCAN+rVV10": 395.4, "r²SCAN": 344.8, "PBEsol": 338.3, "LDA": 386.8, "one-shot HSE06": 331.7}, {"member": "3 × (F⁻ added on the polarisation's positive face and O replaced by F on its negative one)", "note": "Its faces have over 11 μC/cm² of uncancelled charge.", "r²SCAN+rVV10": 256.6, "r²SCAN": 216.3, "PBEsol": 221.1, "LDA": 250.0, "one-shot HSE06": 227.0}], "agreement": {"margin": 3.0, "all methods": {"on_each_member's_sign": {"agree": 2, "disagree": 0}, "on_each_pair's_order": {"agree": 1, "disagree": 0}}, "r²SCAN against r²SCAN+rVV10": {"on_each_member's_sign": {"agree": 2, "disagree": 0}, "on_each_pair's_order": {"agree": 1, "disagree": 0}, "mean_difference": -45.4, "mean_absolute_difference_as_percent_of_the_mean_size": 13.9, "mean_absolute_difference_in_changes_between_members_as_percent_of_their_mean_size": 7.4}, "PBEsol against r²SCAN+rVV10": {"on_each_member's_sign": {"agree": 2, "disagree": 0}, "on_each_pair's_order": {"agree": 1, "disagree": 0}, "mean_difference": -46.3, "mean_absolute_difference_as_percent_of_the_mean_size": 14.2, "mean_absolute_difference_in_changes_between_members_as_percent_of_their_mean_size": 15.6}, "LDA against r²SCAN+rVV10": {"on_each_member's_sign": {"agree": 2, "disagree": 0}, "on_each_pair's_order": {"agree": 1, "disagree": 0}, "mean_difference": -7.6, "mean_absolute_difference_as_percent_of_the_mean_size": 2.3, "mean_absolute_difference_in_changes_between_members_as_percent_of_their_mean_size": 1.4}, "one-shot HSE06 against r²SCAN+rVV10": {"on_each_member's_sign": {"agree": 2, "disagree": 0}, "on_each_pair's_order": {"agree": 1, "disagree": 0}, "mean_difference": -46.7, "mean_absolute_difference_as_percent_of_the_mean_size": 14.3, "mean_absolute_difference_in_changes_between_members_as_percent_of_their_mean_size": 24.6}}}, {"quantity": "the film's gap, in eV", "methods_and_checks": [{"for": ["1 × (F⁻ added on the polarisation's positive face and O replaced by F on its negative one)", "1 × (O²⁻ added on the polarisation's positive face and O²⁻ taken off on its negative one)", "3 × (F⁻ added on the polarisation's positive face and O replaced by F on its negative one)"], "about": "Single points, in VASP unless another code is named, on r²SCAN+rVV10 structures that the learned potential PET-MAD searched, at 0 K with static nuclei. One-shot HSE06 is HSE06's energy and levels on r²SCAN+rVV10's orbitals, without self-consistency. The crystals' ionisation energies in HSE06, one-shot or self-consistent, against 9 from photoemission on oxides and GaN: 7% off on average (our mark is 10%), and 3 are too large in size; the changes between them are 71% off (mark 50%), and 24 of 27 go the right way. This missed our marks. A search with twice the effort, from another seed, found a lower form, by over 0.02 J/m², in 3 of 34 films with an ending or moved ions that keep their phase. The largest gain was 0.09 J/m², or 8% of their mean surface energy. The records give the forms so found, but a film with no such start may have missed as much. One-shot gaps are wider than self-consistent ones by 10% in TiO2, 32% in CeO2, and within 5% of them in our other compounds that had both."}, {"for": ["1 × (OH⁻ added on the polarisation's positive face and H⁺ added on its negative one)", "3 × (OH⁻ added on the polarisation's positive face and H⁺ added on its negative one)"], "about": "Single points, in VASP unless another code is named, on r²SCAN+rVV10 structures that the learned potential PET-MAD searched, at 0 K with static nuclei. One-shot HSE06 is HSE06's energy and levels on r²SCAN+rVV10's orbitals, without self-consistency. The crystals' ionisation energies in HSE06, one-shot or self-consistent, against 9 from photoemission on oxides and GaN: 7% off on average (our mark is 10%), and 3 are too large in size; the changes between them are 71% off (mark 50%), and 24 of 27 go the right way. This missed our marks. A search with twice the effort, from another seed, found a lower form, by over 0.02 J/m², in 3 of 34 films with an ending or moved ions that keep their phase. The largest gain was 0.09 J/m², or 8% of their mean surface energy. The records give the forms so found, but a film with no such start may have missed as much. With hydrogen on the faces, the levels depend on which of several nearly tied arrangements is lowest. In 33 of our first 94 watered films with several forms, those within 0.1 eV of each other differed by over 0.5 eV in the vacuum's step, and by up to 1.9 eV, or 30% of an ionisation energy. One-shot gaps are wider than self-consistent ones by 10% in TiO2, 32% in CeO2, and within 5% of them in our other compounds that had both."}], "members": [{"member": "1 × (F⁻ added on the polarisation's positive face and O replaced by F on its negative one)", "note": "Its faces have over 11 μC/cm² of uncancelled charge.", "r²SCAN+rVV10": 3.6, "one-shot HSE06": 4.81}, {"member": "1 × (OH⁻ added on the polarisation's positive face and H⁺ added on its negative one)", "note": "Its faces have over 11 μC/cm² of uncancelled charge.", "r²SCAN+rVV10": 3.5, "one-shot HSE06": 4.7}, {"member": "1 × (O²⁻ added on the polarisation's positive face and O²⁻ taken off on its negative one)", "r²SCAN+rVV10": 3.95, "one-shot HSE06": 5.15}, {"member": "3 × (F⁻ added on the polarisation's positive face and O replaced by F on its negative one)", "note": "Its faces have over 11 μC/cm² of uncancelled charge.", "r²SCAN+rVV10": 4.01, "one-shot HSE06": 5.21}, {"member": "3 × (OH⁻ added on the polarisation's positive face and H⁺ added on its negative one)", "note": "Its faces have over 11 μC/cm² of uncancelled charge.", "r²SCAN+rVV10": 3.89, "one-shot HSE06": 5.1}], "agreement": {"margin": 0.05, "one-shot HSE06 against r²SCAN+rVV10": {"on_each_member's_sign": {"agree": 5, "disagree": 0}, "on_each_pair's_order": {"agree": 9, "disagree": 0, "too_close_to_tell": 1}, "mean_difference": 1.2, "mean_absolute_difference_as_percent_of_the_mean_size": 31.8, "mean_absolute_difference_in_changes_between_members_as_percent_of_their_mean_size": 2.2}}}, {"quantity": "the energy of the change from the bare film, against free HF and H2O at 0 K, in eV for each pair of charges", "methods_and_checks": ["Single points, in VASP unless another code is named, on r²SCAN+rVV10 structures that the learned potential PET-MAD searched, at 0 K with static nuclei. One-shot HSE06 is HSE06's energy and levels on r²SCAN+rVV10's orbitals, without self-consistency. It hasn't been checked against measurements. A search with twice the effort, from another seed, found a lower form, by over 0.02 J/m², in 3 of 34 films with an ending or moved ions that keep their phase. The largest gain was 0.09 J/m², or 8% of their mean surface energy. The records give the forms so found, but a film with no such start may have missed as much."], "members": [{"member": "1 × (F⁻ added on the polarisation's positive face and O replaced by F on its negative one)", "note": "Its faces have over 11 μC/cm² of uncancelled charge.", "r²SCAN+rVV10": -3.727, "r²SCAN": -3.612, "PBEsol": -3.31, "LDA": -3.656, "one-shot HSE06": -3.455}, {"member": "3 × (F⁻ added on the polarisation's positive face and O replaced by F on its negative one)", "note": "Its faces have over 11 μC/cm² of uncancelled charge.", "r²SCAN+rVV10": -3.092, "r²SCAN": -2.918, "PBEsol": -2.665, "LDA": -3.043, "one-shot HSE06": -2.547}], "agreement": {"margin": 0.03, "all methods": {"on_each_member's_sign": {"agree": 2, "disagree": 0}, "on_each_pair's_order": {"agree": 1, "disagree": 0}}, "r²SCAN against r²SCAN+rVV10": {"on_each_member's_sign": {"agree": 2, "disagree": 0}, "on_each_pair's_order": {"agree": 1, "disagree": 0}, "mean_difference": 0.144, "mean_absolute_difference_as_percent_of_the_mean_size": 4.2, "mean_absolute_difference_in_changes_between_members_as_percent_of_their_mean_size": 9.3}, "PBEsol against r²SCAN+rVV10": {"on_each_member's_sign": {"agree": 2, "disagree": 0}, "on_each_pair's_order": {"agree": 1, "disagree": 0}, "mean_difference": 0.422, "mean_absolute_difference_as_percent_of_the_mean_size": 12.4, "mean_absolute_difference_in_changes_between_members_as_percent_of_their_mean_size": 1.6}, "LDA against r²SCAN+rVV10": {"on_each_member's_sign": {"agree": 2, "disagree": 0}, "on_each_pair's_order": {"agree": 1, "disagree": 0}, "mean_difference": 0.06, "mean_absolute_difference_as_percent_of_the_mean_size": 1.8, "mean_absolute_difference_in_changes_between_members_as_percent_of_their_mean_size": 3.5}, "one-shot HSE06 against r²SCAN+rVV10": {"on_each_member's_sign": {"agree": 2, "disagree": 0}, "on_each_pair's_order": {"agree": 1, "disagree": 0}, "mean_difference": 0.408, "mean_absolute_difference_as_percent_of_the_mean_size": 12.0, "mean_absolute_difference_in_changes_between_members_as_percent_of_their_mean_size": 43.0}}}, {"quantity": "the vacuum's level beside the polarisation's negative face, over that beside its positive one, in eV", "methods_and_checks": [{"for": ["1 × (F⁻ added on the polarisation's positive face and O replaced by F on its negative one)", "1 × (O²⁻ added on the polarisation's positive face and O²⁻ taken off on its negative one)", "3 × (F⁻ added on the polarisation's positive face and O replaced by F on its negative one)"], "about": "Single points, in VASP unless another code is named, on r²SCAN+rVV10 structures that the learned potential PET-MAD searched, at 0 K with static nuclei. One-shot HSE06 is HSE06's energy and levels on r²SCAN+rVV10's orbitals, without self-consistency. It hasn't been checked against measurements. A search with twice the effort, from another seed, found a lower form, by over 0.02 J/m², in 3 of 34 films with an ending or moved ions that keep their phase. The largest gain was 0.09 J/m², or 8% of their mean surface energy. The records give the forms so found, but a film with no such start may have missed as much."}, {"for": ["1 × (OH⁻ added on the polarisation's positive face and H⁺ added on its negative one)", "3 × (OH⁻ added on the polarisation's positive face and H⁺ added on its negative one)"], "about": "Single points, in VASP unless another code is named, on r²SCAN+rVV10 structures that the learned potential PET-MAD searched, at 0 K with static nuclei. One-shot HSE06 is HSE06's energy and levels on r²SCAN+rVV10's orbitals, without self-consistency. It hasn't been checked against measurements. A search with twice the effort, from another seed, found a lower form, by over 0.02 J/m², in 3 of 34 films with an ending or moved ions that keep their phase. The largest gain was 0.09 J/m², or 8% of their mean surface energy. The records give the forms so found, but a film with no such start may have missed as much. With hydrogen on the faces, the levels depend on which of several nearly tied arrangements is lowest. In 33 of our first 94 watered films with several forms, those within 0.1 eV of each other differed by over 0.5 eV in the vacuum's step, and by up to 1.9 eV, or 30% of an ionisation energy."}], "members": [{"member": "1 × (F⁻ added on the polarisation's positive face and O replaced by F on its negative one)", "note": "Its faces have over 11 μC/cm² of uncancelled charge.", "r²SCAN+rVV10": 0.53, "r²SCAN": 0.52, "PBEsol": 0.48, "LDA": 0.49}, {"member": "1 × (OH⁻ added on the polarisation's positive face and H⁺ added on its negative one)", "note": "Its faces have over 11 μC/cm² of uncancelled charge.", "r²SCAN+rVV10": 0.74, "r²SCAN": 0.74, "PBEsol": 0.67, "LDA": 0.68}, {"member": "1 × (O²⁻ added on the polarisation's positive face and O²⁻ taken off on its negative one)", "r²SCAN+rVV10": -0.29, "r²SCAN": -0.29, "PBEsol": -0.26, "LDA": -0.25}, {"member": "3 × (F⁻ added on the polarisation's positive face and O replaced by F on its negative one)", "note": "Its faces have over 11 μC/cm² of uncancelled charge.", "r²SCAN+rVV10": -0.38, "r²SCAN": -0.38, "PBEsol": -0.34, "LDA": -0.33}, {"member": "3 × (OH⁻ added on the polarisation's positive face and H⁺ added on its negative one)", "note": "Its faces have over 11 μC/cm² of uncancelled charge.", "r²SCAN+rVV10": -0.66, "r²SCAN": -0.66, "PBEsol": -0.6, "LDA": -0.61}], "agreement": {"margin": 0.05, "all methods": {"on_each_member's_sign": {"agree": 5, "disagree": 0}, "on_each_pair's_order": {"agree": 10, "disagree": 0}}, "r²SCAN against r²SCAN+rVV10": {"on_each_member's_sign": {"agree": 5, "disagree": 0}, "on_each_pair's_order": {"agree": 10, "disagree": 0}, "mean_difference": -0.002, "mean_absolute_difference_as_percent_of_the_mean_size": 0.4, "mean_absolute_difference_in_changes_between_members_as_percent_of_their_mean_size": 0.5}, "PBEsol against r²SCAN+rVV10": {"on_each_member's_sign": {"agree": 5, "disagree": 0}, "on_each_pair's_order": {"agree": 10, "disagree": 0}, "mean_difference": 0.002, "mean_absolute_difference_as_percent_of_the_mean_size": 9.6, "mean_absolute_difference_in_changes_between_members_as_percent_of_their_mean_size": 9.4}, "LDA against r²SCAN+rVV10": {"on_each_member's_sign": {"agree": 5, "disagree": 0}, "on_each_pair's_order": {"agree": 10, "disagree": 0}, "mean_difference": 0.008, "mean_absolute_difference_as_percent_of_the_mean_size": 9.2, "mean_absolute_difference_in_changes_between_members_as_percent_of_their_mean_size": 8.4}}}, {"quantity": "the polar shift in the film's middle, as a percentage of the crystal's", "methods_and_checks": [{"for": ["1 × (F⁻ added on the polarisation's positive face and O replaced by F on its negative one)", "1 × (O²⁻ added on the polarisation's positive face and O²⁻ taken off on its negative one)", "3 × (F⁻ added on the polarisation's positive face and O replaced by F on its negative one)"], "about": "Single points, in VASP unless another code is named, on r²SCAN+rVV10 structures that the learned potential PET-MAD searched, at 0 K with static nuclei. One-shot HSE06 is HSE06's energy and levels on r²SCAN+rVV10's orbitals, without self-consistency. It hasn't been checked against measurements. A search with twice the effort, from another seed, found a lower form, by over 0.02 J/m², in 3 of 34 films with an ending or moved ions that keep their phase. The largest gain was 0.09 J/m², or 8% of their mean surface energy. The records give the forms so found, but a film with no such start may have missed as much."}, {"for": ["1 × (OH⁻ added on the polarisation's positive face and H⁺ added on its negative one)", "3 × (OH⁻ added on the polarisation's positive face and H⁺ added on its negative one)"], "about": "Single points, in VASP unless another code is named, on r²SCAN+rVV10 structures that the learned potential PET-MAD searched, at 0 K with static nuclei. One-shot HSE06 is HSE06's energy and levels on r²SCAN+rVV10's orbitals, without self-consistency. It hasn't been checked against measurements. A search with twice the effort, from another seed, found a lower form, by over 0.02 J/m², in 3 of 34 films with an ending or moved ions that keep their phase. The largest gain was 0.09 J/m², or 8% of their mean surface energy. The records give the forms so found, but a film with no such start may have missed as much. With hydrogen on the faces, the levels depend on which of several nearly tied arrangements is lowest. In 33 of our first 94 watered films with several forms, those within 0.1 eV of each other differed by over 0.5 eV in the vacuum's step, and by up to 1.9 eV, or 30% of an ionisation energy."}], "members": [{"member": "1 × (F⁻ added on the polarisation's positive face and O replaced by F on its negative one)", "note": "Its faces have over 11 μC/cm² of uncancelled charge.", "r²SCAN+rVV10": 88.0}, {"member": "1 × (OH⁻ added on the polarisation's positive face and H⁺ added on its negative one)", "note": "Its faces have over 11 μC/cm² of uncancelled charge.", "r²SCAN+rVV10": 89.0}, {"member": "1 × (O²⁻ added on the polarisation's positive face and O²⁻ taken off on its negative one)", "r²SCAN+rVV10": 107.0}, {"member": "3 × (F⁻ added on the polarisation's positive face and O replaced by F on its negative one)", "note": "Its faces have over 11 μC/cm² of uncancelled charge.", "r²SCAN+rVV10": 129.0}, {"member": "3 × (OH⁻ added on the polarisation's positive face and H⁺ added on its negative one)", "note": "Its faces have over 11 μC/cm² of uncancelled charge.", "r²SCAN+rVV10": 127.0}]}, {"quantity": "the film's energy over the compound's usual crystal, against free H2O at 0 K, in meV per cation", "methods_and_checks": ["Single points, in VASP unless another code is named, on r²SCAN+rVV10 structures that the learned potential PET-MAD searched, at 0 K with static nuclei. One-shot HSE06 is HSE06's energy and levels on r²SCAN+rVV10's orbitals, without self-consistency. It hasn't been checked against measurements. A search with twice the effort, from another seed, found a lower form, by over 0.02 J/m², in 3 of 34 films with an ending or moved ions that keep their phase. The largest gain was 0.09 J/m², or 8% of their mean surface energy. The records give the forms so found, but a film with no such start may have missed as much."], "members": [{"member": "1 × (OH⁻ added on the polarisation's positive face and H⁺ added on its negative one)", "note": "Its faces have over 11 μC/cm² of uncancelled charge.", "r²SCAN+rVV10": 421.5, "r²SCAN": 373.4, "PBEsol": 364.3, "LDA": 409.5, "one-shot HSE06": 363.2}, {"member": "3 × (OH⁻ added on the polarisation's positive face and H⁺ added on its negative one)", "note": "Its faces have over 11 μC/cm² of uncancelled charge.", "r²SCAN+rVV10": 332.6, "r²SCAN": 297.2, "PBEsol": 289.9, "LDA": 313.5, "one-shot HSE06": 305.3}], "agreement": {"margin": 3.0, "all methods": {"on_each_member's_sign": {"agree": 2, "disagree": 0}, "on_each_pair's_order": {"agree": 1, "disagree": 0}}, "r²SCAN against r²SCAN+rVV10": {"on_each_member's_sign": {"agree": 2, "disagree": 0}, "on_each_pair's_order": {"agree": 1, "disagree": 0}, "mean_difference": -41.8, "mean_absolute_difference_as_percent_of_the_mean_size": 11.1, "mean_absolute_difference_in_changes_between_members_as_percent_of_their_mean_size": 14.3}, "PBEsol against r²SCAN+rVV10": {"on_each_member's_sign": {"agree": 2, "disagree": 0}, "on_each_pair's_order": {"agree": 1, "disagree": 0}, "mean_difference": -50.0, "mean_absolute_difference_as_percent_of_the_mean_size": 13.2, "mean_absolute_difference_in_changes_between_members_as_percent_of_their_mean_size": 16.3}, "LDA against r²SCAN+rVV10": {"on_each_member's_sign": {"agree": 2, "disagree": 0}, "on_each_pair's_order": {"agree": 1, "disagree": 0}, "mean_difference": -15.6, "mean_absolute_difference_as_percent_of_the_mean_size": 4.1, "mean_absolute_difference_in_changes_between_members_as_percent_of_their_mean_size": 8.0}, "one-shot HSE06 against r²SCAN+rVV10": {"on_each_member's_sign": {"agree": 2, "disagree": 0}, "on_each_pair's_order": {"agree": 1, "disagree": 0}, "mean_difference": -42.8, "mean_absolute_difference_as_percent_of_the_mean_size": 11.4, "mean_absolute_difference_in_changes_between_members_as_percent_of_their_mean_size": 34.9}}}, {"quantity": "the energy of the change from the bare film, against free H2O at 0 K, in eV for each pair of charges", "methods_and_checks": ["Single points, in VASP unless another code is named, on r²SCAN+rVV10 structures that the learned potential PET-MAD searched, at 0 K with static nuclei. One-shot HSE06 is HSE06's energy and levels on r²SCAN+rVV10's orbitals, without self-consistency. It hasn't been checked against measurements. A search with twice the effort, from another seed, found a lower form, by over 0.02 J/m², in 3 of 34 films with an ending or moved ions that keep their phase. The largest gain was 0.09 J/m², or 8% of their mean surface energy. The records give the forms so found, but a film with no such start may have missed as much."], "members": [{"member": "1 × (OH⁻ added on the polarisation's positive face and H⁺ added on its negative one)", "note": "Its faces have over 11 μC/cm² of uncancelled charge.", "r²SCAN+rVV10": -2.684, "r²SCAN": -2.468, "PBEsol": -2.27, "LDA": -2.746, "one-shot HSE06": -2.196}, {"member": "3 × (OH⁻ added on the polarisation's positive face and H⁺ added on its negative one)", "note": "Its faces have over 11 μC/cm² of uncancelled charge.", "r²SCAN+rVV10": -2.08, "r²SCAN": -1.839, "PBEsol": -1.748, "LDA": -2.195, "one-shot HSE06": -1.503}], "agreement": {"margin": 0.03, "all methods": {"on_each_member's_sign": {"agree": 2, "disagree": 0}, "on_each_pair's_order": {"agree": 1, "disagree": 0}}, "r²SCAN against r²SCAN+rVV10": {"on_each_member's_sign": {"agree": 2, "disagree": 0}, "on_each_pair's_order": {"agree": 1, "disagree": 0}, "mean_difference": 0.229, "mean_absolute_difference_as_percent_of_the_mean_size": 9.6, "mean_absolute_difference_in_changes_between_members_as_percent_of_their_mean_size": 4.1}, "PBEsol against r²SCAN+rVV10": {"on_each_member's_sign": {"agree": 2, "disagree": 0}, "on_each_pair's_order": {"agree": 1, "disagree": 0}, "mean_difference": 0.373, "mean_absolute_difference_as_percent_of_the_mean_size": 15.7, "mean_absolute_difference_in_changes_between_members_as_percent_of_their_mean_size": 13.6}, "LDA against r²SCAN+rVV10": {"on_each_member's_sign": {"agree": 2, "disagree": 0}, "on_each_pair's_order": {"agree": 1, "disagree": 0}, "mean_difference": -0.0885, "mean_absolute_difference_as_percent_of_the_mean_size": 3.7, "mean_absolute_difference_in_changes_between_members_as_percent_of_their_mean_size": 8.8}, "one-shot HSE06 against r²SCAN+rVV10": {"on_each_member's_sign": {"agree": 2, "disagree": 0}, "on_each_pair's_order": {"agree": 1, "disagree": 0}, "mean_difference": 0.533, "mean_absolute_difference_as_percent_of_the_mean_size": 22.4, "mean_absolute_difference_in_changes_between_members_as_percent_of_their_mean_size": 14.7}}}]}